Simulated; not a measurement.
{"formula": "CaY2O4", "space_group": "Pnma", "property": "band gap", "method": {"name": "HSE06, without phonons or spin–orbit coupling, but for the values that name the coupling", "program": "dft"}, "values": {"band_gap_eV": 5.31, "gap_type": "direct", "valence_top_at": "Γ", "conduction_bottom_at": "Γ", "least_direct_gap_eV": 5.31, "band_gap_with_spin_orbit_eV": 5.31}, "structure": {"cell": {"a": 9.773, "b": 3.37, "c": 11.717}, "sites": [["Ca", "4c", 0.2466, 0.25, 0.1467], ["Y", "4c", 0.0862, 0.25, 0.3885], ["Y", "4c", 0.0718, 0.25, 0.8862], ["O", "4c", 0.0739, 0.25, 0.5831], ["O", "4c", 0.281, 0.25, 0.8128], ["O", "4c", 0.3623, 0.25, 0.5166], ["O", "4c", 0.5055, 0.25, 0.2888]], "relaxed_in": "r²SCAN", "starting_structure": "a calculated one from the Materials Project"}, "ground_state": {"method": "r²SCAN", "program": "dft", "energy_above_hull_meV_per_atom": 60, "band_gap_eV": 4.25, "magnetic_order": "none"}, "notes_on_the_results": {"notes": ["Spin–orbit coupling doesn't change the gap in r²SCAN on this structure, and so is taken not to change HSE06's."], "on_the_method": {"known_error": "In our tests on crystals other than halides to which it gave 4 to 6 eV, HSE06 missed 14 measured band gaps by 0.4 eV on average, nearly always too narrow, and 28 edges of absorption by as much, either way."}}, "run_times": {"this_property": ["HSE06 single point with band energies (28 atoms, 12 k-points, bands at 4 k-points): 23 s on 16 vCPUs (AMD EPYC).", "r²SCAN+SOC single point with band energies (28 atoms, 24 k-points, with a search for the band edges over many further k-points): 44 s on 16 vCPUs (AMD EPYC).", "Together these used 18 vCPU-minutes.", "Of these, the runs added for a study of the band edges with spin–orbit coupling (methods run: r²SCAN+SOC) used 12 vCPU-minutes.", "A calculation may also rest on runs that weren't added for it."]}}